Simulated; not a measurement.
{"what": "the Hf 4f XPS line, atom by atom", "series": ["the Hf 4f line in this stack, by the atom's bonds and depth, with typical atoms of the commonest and the most unlike bondings", "the core lines of amorphous HfO₂ on amorphous SiO₂ and of stacks of the same bonding, by the share of Zr among Hf and Zr"], "stack": "amorphous HfO₂ on amorphous SiO₂", "model": "The clean cell has 225 atoms and is 11.0 × 11.0 Å in the plane. It repeats 12 Å of amorphous HfO₂ and 12 Å of amorphous SiO₂, with no vacuum. The periodic stack has 12 Å of amorphous HfO₂ and 12 Å of amorphous SiO₂, with two abrupt interfaces and no hydrogen. Both glasses were melted and quenched together, with walls to keep their cations from mixing, on the learned potential NEP89, and then annealed on the learned potential PET-MAD, while a restraint kept the layers from polarising along the normal. This one was chosen from 12 that r²SCAN relaxed, by their energies, gaps, built-in fields and odd coordinations. r²SCAN aged it by keeping whichever of 441 local disturbances lowered it, and relaxed its atoms and its period at a fixed area. It is one model of many possible local structures.", "method": "XPS binding energies by ΔSCF in VASP 6.6.1, with plane waves to 420 eV and PAW potentials, in the screened hybrid HSE06, the meta-GGA r²SCAN and the GGA PBEsol, each self-consistent. A binding energy is the total energy with one core electron taken from one atom, less the ground state's, with the atoms held. The valence electrons relax about the hole. The hole is spherical and has no spin, and the other core electrons are frozen, so there are no multiplets, spin–orbit splittings, satellites or widths. The structures were relaxed beforehand in our DFT code's HSE06. The runs have the one k-point (¼, ¼, ¼). The electron leaves the cell, and the hole's periodic images are removed by this study's own solution of Komsa and Pasquarello's model, with the layers' calculated optical permittivities. That leaves a lone hole at its nearest interface, with the thick layer on each side going on for ever, and with any layer of under 8.5 Å between them as it is. No layer has free carriers. The PAW files are Hf_sv_GW, O and Si_GW. VASP's warning from BRMIX comes once, as a charged cell's run starts from neutral atoms' densities, and is harmless there. Where mixing didn't settle, a run went on by direct minimisation, and any error from FEXCP is that first try's.", "known_errors": "Against measurements, this study's HSE06 values (r²SCAN's at metals) were off on average by 0.32 eV (28.4%) in 55 shifts of atoms at interfaces or defects (with the right sign in 50 of the 51 of 0.3 eV or more), 0.33 eV (12.1%) in 16 shifts between layers (with the right sign in 16 of the 16 of 0.3 eV or more) and 0.42 eV (42% of a typical shift of 1 eV) in 38 lines counted from another element's or from a metal's Fermi level. Our marks are 25% with nine right signs in ten for each of the first two groups, and 0.5 eV for the third. By those, the first misses. Without GeO₂'s values, whose miss led us to change Ge's PAW file, the first group was 0.29 eV (26.6%) off, and the first misses. 49 more measured values have no calculated one. A measured peak's assignment to a bonding is itself often inferred, and some were measured on another shell, as Ga's and Ge's 3d. As a test of the frozen core, HSE06's shifts between gas molecules were set against all-electron ΔSCF in PySCF: Hf 4f was, on average over 3 shifts, 0.29 eV (21%) too large. In r²SCAN, a cell of twice the area moved six shifts in three clean stacks by up to 0.04 eV (4% of a shift of 1 eV), and a 4 × 4 mesh of k-points by up to 0.01. A shift between two layers includes this model's interface dipole. Its error can only be judged from the band offsets, which have the functional's own error too. In our DFT code's HSE06 its barrier for holes from amorphous HfO₂ into amorphous SiO₂, as a mean over its interfaces, is 0.37 eV (36%) under the median of 2 laboratories' measurements.", "conventions": "A shift is positive where the binding energy is higher, and counts from a layer's mean line in the clean stack: Hf 4f from that of the amorphous HfO₂. A mean line is that of the layer's regular inner atoms, with their mean initial state and the mean screening of up to three of them. A shift's initial-state part is that of the core's Kohn–Sham level in the ground state, and its final-state part is the rest, which comes from how the hole is screened. Each binding energy is calculated as a difference from the same line in a gas. A shift uses no measured value. The valence edge of amorphous HfO₂ is its bulk's, at the layer's middle in the clean stack, in each functional's own bands, and a crystal's includes spin–orbit coupling. Its distance from this cell's last filled level is our DFT code's, with r²SCAN's for PBEsol. A measurement from the Fermi level is higher by that level's height over the edge. An IAO charge is an atom's charge in our DFT code's intrinsic atomic orbitals, in HSE06, without the hole. Atoms keep their numbers in the clean stack. A depth counts from the plane that divides two layers, which an interface's own atoms can lie on either side of. Interface 1 is amorphous HfO₂ under amorphous SiO₂. Interface 2 is amorphous HfO₂ over amorphous SiO₂.", "mean_lines": [{"line": "Hf 4f", "layer": "amorphous HfO₂", "inner_atoms": 22, "of_which_a_hole_counts_in_the_mean": 3, "shift_eV": "the zero", "Hf 4f binding energy from the valence edge of amorphous HfO₂, less that of gaseous HfF₄ from the vacuum, eV": {"HSE06": -11.5, "r²SCAN": -10.71, "PBEsol": -10.43}, "standard_deviation_of_their_initial_state_shifts_in_PBEsol_eV": 0.26, "slope_of_the_layer's_initial_state_shifts_along_z_in_PBEsol_eV_per_nm": -0.24, "part of the line that is screening by the other layers, in the continuum model, eV": 0.05}], "atoms_with_a_hole": [{"atom": "Hf18", "place": "6.1 Å into the amorphous HfO₂ from interface 1", "bonds_angstrom": {"O119": 2.039, "O73": 2.098, "O86": 2.123, "O181": 2.145, "O84": 2.181, "O55": 2.2, "O171": 2.255}, "iao_charge": 1.58, "Hf 4f shift, eV": {"HSE06": -0.04, "r²SCAN": -0.03, "PBEsol": -0.01}, "parts_of_PBEsol's_shift_eV": {"initial_state": 0.02, "final_state": -0.03}}, {"atom": "Hf9", "place": "6.0 Å into the amorphous HfO₂ from interface 1", "bonds_angstrom": {"O160": 2.01, "O163": 2.032, "O56": 2.041, "O184": 2.081, "O113": 2.121, "O204": 2.464}, "iao_charge": 1.58, "Hf 4f shift, eV": {"HSE06": 0.21, "r²SCAN": 0.18, "PBEsol": 0.17}, "parts_of_PBEsol's_shift_eV": {"initial_state": 0.2, "final_state": -0.03}}, {"atom": "Hf35", "place": "5.0 Å into the amorphous HfO₂ from interface 1", "bonds_angstrom": {"O108": 1.965, "O171": 1.988, "O79": 2.01, "O160": 2.075, "O224": 2.097, "O43": 2.626}, "iao_charge": 1.5, "Hf 4f shift, eV": {"HSE06": -0.31, "r²SCAN": -0.29, "PBEsol": -0.27}, "parts_of_PBEsol's_shift_eV": {"initial_state": -0.34, "final_state": 0.07}}, {"atom": "Hf6", "place": "3.3 Å into the amorphous HfO₂ from interface 1", "bonds_angstrom": {"O107": 2.058, "O171": 2.123, "O80": 2.132, "O98": 2.157, "O77": 2.17, "O119": 2.175, "O191": 2.335}, "iao_charge": 1.6, "Hf 4f shift, eV": {"HSE06": 0.2, "r²SCAN": 0.21, "PBEsol": 0.21}, "parts_of_PBEsol's_shift_eV": {"initial_state": 0.21, "final_state": 0.0}}, {"atom": "Hf10", "place": "1.7 Å into the amorphous HfO₂ from interface 1", "bonds_angstrom": {"O179": 1.924, "O177": 2.05, "O215": 2.065, "O91": 2.074, "O195": 2.192, "O220": 2.635}, "iao_charge": 1.6, "Hf 4f shift, eV": {"HSE06": 0.18, "r²SCAN": 0.17, "PBEsol": 0.17}, "parts_of_PBEsol's_shift_eV": {"initial_state": 0.03, "final_state": 0.14}}, {"atom": "Hf4", "place": "0.2 Å into the amorphous HfO₂ from interface 2", "bonds_angstrom": {"O169": 1.944, "O225": 1.984, "O212": 2.095, "O70": 2.146, "O213": 2.178, "O214": 2.185}, "iao_charge": 1.6, "Hf 4f shift, eV": {"HSE06": -0.1, "r²SCAN": -0.08, "PBEsol": -0.09}, "parts_of_PBEsol's_shift_eV": {"initial_state": -0.38, "final_state": 0.29}}, {"atom": "Hf21", "place": "0.2 Å into the amorphous HfO₂ from interface 2", "bonds_angstrom": {"O170": 2.034, "O115": 2.037, "O85": 2.109, "O187": 2.109, "O102": 2.209, "O208": 2.269, "O62": 2.329}, "iao_charge": 1.64, "Hf 4f shift, eV": {"HSE06": 0.72, "r²SCAN": 0.71, "PBEsol": 0.66}, "parts_of_PBEsol's_shift_eV": {"initial_state": 0.52, "final_state": 0.14}}, {"atom": "Hf5", "place": "1.5 Å into the amorphous HfO₂ from interface 2", "bonds_angstrom": {"O218": 2.072, "O183": 2.1, "O63": 2.154, "O213": 2.208, "O212": 2.234, "O54": 2.26, "O214": 2.322, "O170": 2.54}, "iao_charge": 1.62, "Hf 4f shift, eV": {"HSE06": 0.52, "r²SCAN": 0.52, "PBEsol": 0.49}, "parts_of_PBEsol's_shift_eV": {"initial_state": 0.49, "final_state": 0.0}}], "agreement_of_the_functionals_on_those_shifts": {"margin": 0.1, "all methods": {"on_each_atom's_sign": {"agree": 6, "disagree": 0, "too_close_to_tell": 2}, "on_each_pair's_order": {"agree": 24, "disagree": 0, "too_close_to_tell": 4}}, "r²SCAN against HSE06": {"on_each_atom's_sign": {"agree": 6, "disagree": 0, "too_close_to_tell": 2}, "on_each_pair's_order": {"agree": 24, "disagree": 0, "too_close_to_tell": 4}, "mean_difference": 0.00125, "mean_absolute_difference_as_percent_of_the_mean_size": 4.8, "mean_absolute_difference_in_changes_between_atoms_as_percent_of_their_mean_size": 5.1}, "PBEsol against HSE06": {"on_each_atom's_sign": {"agree": 6, "disagree": 0, "too_close_to_tell": 2}, "on_each_pair's_order": {"agree": 24, "disagree": 0, "too_close_to_tell": 4}, "mean_difference": -0.00625, "mean_absolute_difference_as_percent_of_the_mean_size": 10.1, "mean_absolute_difference_in_changes_between_atoms_as_percent_of_their_mean_size": 10.7}}, "PBEsol's initial-state shifts of all the Hf atoms, with no hole": [{"layer": "amorphous HfO₂", "bonded_to": "five O", "atoms": 1, "mean_eV": -0.03}, {"layer": "amorphous HfO₂", "bonded_to": "six O", "atoms": 23, "mean_eV": 0.0, "range_eV": [-0.38, 0.68]}, {"layer": "amorphous HfO₂", "bonded_to": "seven O", "atoms": 14, "mean_eV": 0.02, "range_eV": [-0.4, 0.52]}, {"layer": "amorphous HfO₂", "bonded_to": "eight O", "atoms": 2, "mean_eV": 0.39, "range_eV": [0.29, 0.49]}], "median minutes for one hole on 32 CPUs, with each functional starting from the last one's orbitals": {"PBEsol": 6.2, "r²SCAN": 5.3, "HSE06": 45.9}, "run_times": ["single points of the ground state in VASP, in PBEsol, then r²SCAN, then HSE06 (225 atoms): 2,423 s on 32 vCPUs (AMD EPYC).", "single points with a core hole in VASP, in PBEsol, then r²SCAN, then HSE06, 8 runs (225 atoms): 1,891 to 5,924 s each on 32 vCPUs (AMD EPYC, Intel Xeon)."]}